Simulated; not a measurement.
{"formula": "VFePd2", "space_group": "P4/mmm", "property": "plasma frequency and Fermi velocity", "method": {"name": "r²SCAN", "program": "The DFT code and BoltzTraP2 26.3.1", "known_error": "In our tests on 28 metals, its plasma frequencies missed the measured ones by 13% in the median and were mostly too high, most of all in the magnets Fe and FeSn, at 1.7 and 2.6 times the measured."}, "notes": ["BoltzTraP2 interpolated the bands from 322 irreducible k-points. The sums over the Fermi surface are at 300 K, without spin–orbit coupling. The plasma frequency is Drude's, unscreened. All electrons are taken to have one mean free path λ, which isn't calculated. Correlations that make electrons heavier are left out.", "These are the figures of the magnetic order that is given, and can change much with that order.", "The remaining notes are on the crystal's structure and ground state.", "r²SCAN puts the magnetic metals Cr, Fe and Co too low in energy beside many of their compounds, so one that has been made can seem unstable, most of all where that element is among its competing phases.", "r²SCAN can give a metal moments that are too large, or that the real one lacks, and can choose the wrong order."], "structure": {"cell": {"a": 3.833, "c": 3.818}, "sites": [["V", "1a", 0, 0, 0], ["Fe", "1c", 0.5, 0.5, 0], ["Pd", "2e", 0, 0.5, 0.5]], "relaxed_in": "r²SCAN", "starting_structure": "a calculated one from the Alexandria database"}, "values": {"plasma_frequency_eV": 3.58, "rms_fermi_velocity_1e5_m_per_s": 3.44, "resistivity_times_mean_free_path_1e-16_ohm_m2": 16.1, "lowest_plasma_frequency_eV": 3.39, "highest_plasma_frequency_eV": 3.95, "resistivity_times_mean_free_path_along_best_axis_1e-16_ohm_m2": 13.3, "resistivity_times_mean_free_path_along_worst_axis_1e-16_ohm_m2": 18.1, "spin_polarisation_of_current_percent": -14}, "ground_state": {"method": "r²SCAN", "program": "dft", "energy_above_hull_meV_per_atom": 5, "magnetic_order": "ferrimagnetic"}, "notes_on_the_results": {"notes": ["The plasma frequency is 3.39 eV in the ab plane and 3.95 along c, with a root mean square of 3.58.", "The resistivity times λ is 18.1 × 10⁻¹⁶ Ω m² in the ab plane and 13.3 along c, with a harmonic mean of 16.1.", "The mean plasma frequency is 2.35 eV for the majority spin and 2.70 eV for the minority spin, which add in squares. In these sums the two spins have 0.05 and 0.54 states per eV and atom, with root-mean-square velocities of 8.12 and 2.70 × 10⁵ m/s. With one relaxation time, the current's spin polarisation is 14%, in favour of the minority spin."]}, "run_times": {"this_property": ["r²SCAN single point with band energies (4 atoms, 3,456 k-points, bands at 135 k-points, spin-polarised): 40 s on 4 vCPUs (Intel Xeon).", "r²SCAN single point with band energies, 2 runs (4 atoms, 3,456 k-points, spin-polarised): 11 s (bands at 322 k-points) and 17 s (bands at 320 k-points) on 16 vCPUs.", "BoltzTraP2, band interpolation and Boltzmann transport, 2 runs (4 atoms): 22 s (12 bands, 322 irreducible k-points) and 25 s (11 bands, 135 irreducible k-points) on 4 vCPUs (AMD EPYC).", "Together these used 13 vCPU-minutes."]}}